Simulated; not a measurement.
{"formula": "Y4Ag3Sn", "space_group": "I4/mmm", "property": "plasma frequency and Fermi velocity", "method": {"name": "r²SCAN", "program": "The DFT code and BoltzTraP2 26.3.1", "known_error": "In our tests on 28 metals, its plasma frequencies missed the measured ones by 13% in the median and were mostly too high, most of all in the magnets Fe and FeSn, at 1.7 and 2.6 times the measured."}, "notes": ["BoltzTraP2 interpolated the bands from 625 irreducible k-points. The sums over the Fermi surface are at 300 K, without spin–orbit coupling. The plasma frequency is Drude's, unscreened. All electrons are taken to have one mean free path λ, which isn't calculated. Correlations that make electrons heavier are left out."], "structure": {"cell": {"a": 5.161, "c": 14.801}, "sites": [["Y", "8g", 0, 0.5, 0.1291], ["Ag", "2a", 0, 0, 0], ["Ag", "4e", 0, 0, 0.2443], ["Sn", "2b", 0, 0, 0.5]], "relaxed_in": "r²SCAN", "starting_structure": "a calculated one from the Alexandria database"}, "values": {"plasma_frequency_eV": 3.09, "rms_fermi_velocity_1e5_m_per_s": 3.85, "resistivity_times_mean_free_path_1e-16_ohm_m2": 20.9, "lowest_plasma_frequency_eV": 2.87, "highest_plasma_frequency_eV": 3.49, "resistivity_times_mean_free_path_along_best_axis_1e-16_ohm_m2": 17.0, "resistivity_times_mean_free_path_along_worst_axis_1e-16_ohm_m2": 23.6}, "ground_state": {"method": "r²SCAN", "program": "dft", "energy_above_hull_meV_per_atom": 47, "magnetic_order": "none"}, "notes_on_the_results": {"notes": ["The plasma frequency is 2.87 eV in the ab plane and 3.49 along c, with a root mean square of 3.09. On their own k-mesh, these sums have 0.61 states per eV and atom at the Fermi level.", "The resistivity times λ is 23.6 × 10⁻¹⁶ Ω m² in the ab plane and 17.0 along c, with a harmonic mean of 20.9."]}, "run_times": {"this_property": ["r²SCAN single point with band energies, 2 runs (8 atoms, 243 k-points): 14 s (bands at 46 k-points) and 16 s (bands at 100 k-points) on 4 vCPUs (AMD EPYC).", "r²SCAN single point with band energies, 5 runs (8 atoms, 243 k-points): from 8 s (bands at 264 k-points) to 16 s (bands at 320 k-points) on 16 vCPUs (AMD EPYC), summing to 62 s.", "BoltzTraP2, band interpolation and Boltzmann transport, 4 runs (8 atoms, 5 bands): from 3 s (46 irreducible k-points) to 7 s (625 irreducible k-points) on 4 vCPUs (AMD EPYC), summing to 18 s.", "Together these used 20 vCPU-minutes."]}}